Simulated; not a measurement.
{"formula": "Ru3Sn7", "space_group": "Im-3m", "property": "lattice thermal conductivity", "of": {"temperature_K": 300}, "method": {"name": "the phonons' Boltzmann equation with three-phonon, four-phonon and isotope scattering but none by electrons, and wave-like tunnelling between branches, on forces from r²SCAN", "program": "The DFT code, phono3py 4.13 and FourPhonon 1.3, with our own scripts for the force constants", "known_error": "In our test on six metals, against the lattice's part in published calculations that have the electrons' scattering, three came within 15% and three were about 2 to 4 times too high, and four carbides and nitrides that we checked for their high values were 4 to 9 times too high."}, "notes": ["The conductivity is a mean over directions, for the perfect lattice as it is at 0 K, whether or not that survives to this temperature.", "The force constants were fitted to the forces in 34 randomly displaced supercells, without the long-range forces of Born charges, which need a gap.", "In r²SCAN the crystal has no gap, or one of under 0.1 eV. Heat that electrons carry, which is most of a good metal's, is left out, and so is their scattering of phonons. In our test, InAs, InSb and black phosphorus, whose calculated gaps are under 0.1 eV, came within 13% of their measured conductivities. Cu, TiC and θ-TaN came within 15% of the lattice's part in published calculations that have that scattering, but W was 4 times as high. Al was about 2 to 3.5 times as high as published even without it. TiN, HfN, TaC and NbC, which were checked for their high values, were 4 to 9 times as high as published lattice parts.", "The strongest bonds set the cubic forces' share, which says little of a loosely held atom.", "The carriers' medians are weighted by the heat that each mode carries, and that of the free path needn't be the product of the other two. These medians follow whichever modes still carry the heat, so more scattering can raise them.", "Branches are counted from the lowest at each wavevector.", "The phonons' mesh has 343 wavevectors, and a listed mode's share of the heat is that of all its equivalent wavevectors together. The modes nearest Γ also stand for the longer waves that the mesh misses, so their shares, and those of the lowest frequencies, depend on the mesh.", "Tunnelling between branches is in the conductivity, and is left out of the shares of the heat and of the medians. Tunnelling isn't calculated again for any figure in grains, with one isotope or without four-phonon scattering.", "The grains' walls are taken to scatter every phonon.", "The heat capacity and the diffusivity too are the vibrations' alone.", "The supercells' electrons are smeared by 0.2 eV, which weakens any anomaly that comes from the Fermi surface.", "Wavevectors q are in the reciprocal axes of the conventional cell.", "The values leave out spin–orbit coupling."], "values": {"conductivity_W_per_m_K": 3.6, "isotopically_pure_conductivity_W_per_m_K": 3.6, "conductivity_in_100_nm_grains_W_per_m_K": 2.3, "lattice_thermal_diffusivity_mm2_per_s": 1.9, "isochoric_heat_capacity_MJ_per_m3_K": 1.92, "heat_carriers": {"median_free_path_nm": 41, "median_speed_km_per_s": 2.5, "median_lifetime_ps": 12, "percent_of_heat_capacity_that_carries_half_the_heat": 0.76}, "frequency_below_which_heat_is_carried_cm-1": {"50%": 41, "90%": 94}, "percent_of_heat_by_frequency_cm-1": {"0 to 20": 20, "20 to 40": 29, "40 to 60": 21, "60 to 80": 14, "80 to 100": 8, "100 to 120": 3, "120 to 140": 1, "over 140": 4}, "percent_of_heat_by_branch": {"1": 17, "2": 31, "3": 21, "4": 9, "5": 1, "6": 1, "7 to 60": 20}, "modes_that_carry_the_most_heat": [{"branch": 2, "at": "q = (1/7, 1/7, 0)", "equivalent_wavevectors": 12, "frequency_cm-1": 19, "speed_km_per_s": 2.6, "lifetime_ps": 100, "percent_of_heat": 13.0}, {"branch": 3, "at": "q = (1/7, 1/7, 0)", "equivalent_wavevectors": 12, "frequency_cm-1": 32, "speed_km_per_s": 4.3, "lifetime_ps": 37, "percent_of_heat": 12.9}, {"branch": 1, "at": "q = (1/7, 1/7, 0)", "equivalent_wavevectors": 12, "frequency_cm-1": 14, "speed_km_per_s": 2.0, "lifetime_ps": 63, "percent_of_heat": 4.7}, {"branch": 2, "at": "q = (2/7, 1/7, 1/7)", "equivalent_wavevectors": 24, "frequency_cm-1": 30, "speed_km_per_s": 2.5, "lifetime_ps": 25, "percent_of_heat": 4.2}, {"branch": 3, "at": "q = (2/7, 1/7, 1/7)", "equivalent_wavevectors": 24, "frequency_cm-1": 54, "speed_km_per_s": 3.7, "lifetime_ps": 11, "percent_of_heat": 4.2}, {"branch": 4, "at": "q = (3/7, 1/7, 0)", "equivalent_wavevectors": 24, "frequency_cm-1": 71, "speed_km_per_s": 3.9, "lifetime_ps": 11, "percent_of_heat": 4.1}, {"branch": 3, "at": "q = (2/7, 0, 0)", "equivalent_wavevectors": 6, "frequency_cm-1": 48, "speed_km_per_s": 4.5, "lifetime_ps": 22, "percent_of_heat": 3.4}, {"branch": 2, "at": "q = (3/7, 2/7, 1/7)", "equivalent_wavevectors": 48, "frequency_cm-1": 46, "speed_km_per_s": 2.3, "lifetime_ps": 12, "percent_of_heat": 3.2}], "heat_capacity_weighted_anharmonic_linewidth_percent_of_frequency": 1.6, "cubic_forces_at_classical_thermal_displacements_percent_of_harmonic": 18, "four_phonon_percent_of_heat_carrying_phonons_scattering": 3, "tunnelling_percent_of_conductivity": 7}, "structure": {"cell": {"a": 9.397}, "sites": [["Ru", "12e", 0.345, 0, 0], ["Sn", "12d", 0.25, 0, 0.5], ["Sn", "16f", 0.1606, 0.1606, 0.1606]], "relaxed_in": "r²SCAN", "starting_structure": "a measured one from the Crystallography Open Database"}, "ground_state": {"method": "r²SCAN", "program": "dft", "energy_above_hull_meV_per_atom": 0, "magnetic_order": "none"}, "notes_on_the_results": {"notes": ["The conductivity would be 3% higher without four-phonon scattering, and unchanged in the relaxation-time approximation.", "Our own correction for the longest sound waves, which phono3py's mesh samples poorly, gives 15% of the conductivity.", "A separate calculation of its harmonic spectrum, by frozen waves, found no imaginary mode at its own wavevectors."]}, "run_times": {"this_property": ["Drawing of randomly displaced supercells: 1 s on 4 vCPUs (Intel Xeon).", "r²SCAN single point, 38 runs: from 33 s (80 atoms, 2×2×2 k-mesh) to 2.6 min (100 atoms, 36 k-points) on 16 vCPUs, summing to 50 min.", "phono3py and FourPhonon, phonon Boltzmann transport with three-phonon scattering and randomly sampled four-phonon processes, after a fit of force constants to given forces (20 atoms, 343 three-phonon q-points): 75 s on 16 vCPUs (AMD EPYC).", "Together these used 14 vCPU-hours."]}}